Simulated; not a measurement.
{"formula": "Ra3CoNb2O9", "space_group": "P-3m1", "property": "refractive index and optical absorption", "method": {"name": "r²SCAN+U by independent particles, moved to HSE06's gap, without excitons, local fields, phonons or spin–orbit coupling", "program": "dft", "known_error": "We have no test on magnets, and in our tests on 54 other crystals with direct gaps over 1.2 eV, it missed the refractive index measured below the gap by 3% on average."}, "notes": ["In a magnet one shift for all transitions is crude, and those within an ion's own shell, which colour many such crystals, are missing.", "The onsets share the error of HSE06's gap. In our tests on 44 magnetic insulators of 3d metals, HSE06 missed the measured gap, mostly an edge of absorption, by 0.7 eV on average, and was usually too wide.", "The remaining notes are on the crystal's structure and ground state.", "Nearly all the compounds of Ra from which the hull is built are copies of like elements' compounds, so a missing competing phase is likelier than usual.", "In our tests on oxides, the gap in r²SCAN with a U missed measured ones by 0.5 eV on average, and was about as often too wide as too narrow.", "r²SCAN+U can choose the wrong magnetic order, or give one to a crystal that really has none."], "caution": "Some of these results are doubtful; see the notes after them.", "values": {"refractive_index_at_long_wavelengths": 2.18, "electronic_permittivity": 4.76, "refractive_index_at_589_nm": 2.25, "refractive_index_at_589_nm_by_polarisation": {"across c": 2.26, "along c": 2.23}, "birefringence_at_long_wavelengths": 0.022, "birefringence_at_589_nm": 0.025, "abbe_number": 24, "onset_of_direct_absorption_at_1_per_μm_eV": 4.01, "onset_above_band_gap_eV": 0.36, "onset_of_direct_absorption_at_10_per_μm_eV": 4.43, "direct_absorption_at_589_nm_per_μm": 0, "efficiency_of_an_ideal_solar_cell_0.5_μm_thick_by_direct_absorption_percent": 0.0}, "structure": {"cell": {"a": 5.866, "c": 7.201}, "sites": [["Ra", "1a", 0, 0, 0], ["Ra", "2d", "1/3", "2/3", 0.335], ["Co", "1b", 0, 0, 0.5], ["Nb", "2d", "1/3", "2/3", 0.8236], ["O", "3e", 0.5, 0, 0], ["O", "6i", 0.1738, 0.8262, 0.6774]], "relaxed_in": "r²SCAN+U (U = 2.3 eV on Co)", "starting_structure": "a guess, made by putting other elements into another crystal's structure, with its cell estimated from like compounds, by learned potentials and a fit to DFT's volumes"}, "ground_state": {"method": "r²SCAN+U", "program": "dft", "energy_above_hull_meV_per_atom": 0, "magnetic_order": "antiferromagnetic"}, "notes_on_the_results": {"notes": ["Every transition is moved up by 0.81 eV, which makes the least direct gap 3.78 eV, as in HSE06. The band gap in HSE06 is 3.65 eV, and without phonons nothing is absorbed between the two.", "The transition across r²SCAN+U's least direct gap is forbidden or nearly so: its Kane energy 2|p|²/m is under 0.01 eV. The first transition at that point whose mean Kane energy is 1 eV or more lies 0.84 eV higher.", "The polarisations' onsets lie close together: their spread, from where one reaches 1 per μm to where all do, is 0.03 eV.", "Up to 11 eV, the mean ε₂, smoothed by 0.1 eV, has peaks of 6.5 at 6.1 eV and 4.9 at 10.4 eV.", "The order of its spins splits polarisations that the given structure makes alike, so the spread of the onsets is unsure, and the birefringence may owe something to that order.", "The remaining notes are on the crystal's structure and ground state.", "The crystal's relaxation began in space group C2/m with 15 atoms in the primitive cell, and ended within 0.03 Å of the higher symmetry of space group P-3m1."]}, "run_times": {"this_property": ["HSE06 single point with band energies (30 atoms, 12 k-points, bands at 3 k-points, spin-polarised): 73 s on 32 vCPUs (Intel Xeon).", "r²SCAN+U single point with independent-particle optics, 2 runs (30 atoms, 128 k-points, spin-polarised): 3.2 min (1 k-point for the optics, 108 empty bands) and 2.2 h (151 empty bands, k·p interpolation between the k-points) on 16 vCPUs (Intel Xeon).", "Together these used 37 vCPU-hours."]}}